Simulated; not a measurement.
{"formula": "La2TiPt4Si3", "space_group": "P-4m2", "property": "orbital make-up of the electronic states", "method": {"name": "r²SCAN, with Löwdin's projections of the states", "program": "our DFT code", "known_error": "In our tests on 61 crystals, our DFT code and VASP agreed within 0.05 eV on a centre and 1 point on a share nine times in ten, but another choice of orbitals often changes a share by 10 to 60% of itself, and typically moves a centre by 0.1 eV, or by 0.3 for an early metal's d and 0.7 for a metal's p."}, "notes": ["Our DFT code projects the states on free atoms' orbitals, made orthogonal by Löwdin's method, and our own script averages over energy, so counts and shares are approximate.", "A shell's centre is the mean energy of the middle 80% of its filled states, over all its element's atoms, and its marks are the means around their 10% and 90% points. Its count includes its share of the bonds, so a formally empty shell has one too.", "Energies are from the Fermi level, and states are counted down to −12 eV, or −17 for La 5d, Ti 3d and Si 3p. A shell may have gaps between its marks, so its centre is a mean and needn't be a level. Weight in a distant band can pull a mark far out, and the centre too.", "Densities of states are of both spins, and are converged to about 5%, except beside narrow peaks and in dips. Those at the Fermi level are averaged over about 0.1 eV, so beside a steep edge they take in its tail.", "The rest of the states lies in shells that aren't named, such as most elements' outer s, or in no orbital, as between the atoms. Most metals' empty p shells aren't projected on, so their neighbours' counts and shares take in part of that weight.", "The d shell of La is wide enough to take in part of the neighbours' states, so its weight in the filled states and at the Fermi level can be too high.", "The f shell of La is empty in the free atom, so its count is mixed in from other states, and its weight in the filled states and at the Fermi level depends much on the projection.", "These states are calculated without spin–orbit coupling, which would split Pt 5d."], "values": {"filled_shells": {"La 5d": {"electrons_per_atom": 2.3, "centre_eV": -2.72, "lower_mark_eV": -7.5, "upper_mark_eV": -0.3}, "La 4f": {"electrons_per_atom": 0.2, "centre_eV": -2.26, "lower_mark_eV": -5.4, "upper_mark_eV": -0.2}, "Ti 3d": {"electrons_per_atom": 2.9, "centre_eV": -2.06, "lower_mark_eV": -5.1, "upper_mark_eV": -0.2}, "Pt 5d": {"electrons_per_atom": 8.9, "centre_eV": -4.2, "lower_mark_eV": -5.8, "upper_mark_eV": -2.3}, "Si 3p": {"electrons_per_atom": 2.9, "centre_eV": -3.84, "lower_mark_eV": -6.5, "upper_mark_eV": -0.7}}, "states_at_the_fermi_level_per_eV_per_atom": 0.53, "mean_states_per_eV_per_atom_in_ranges_from_the_fermi_level": {"−1.5 to 0 eV": 0.62, "−0.3 to 0 eV": 0.62, "0 to 0.3 eV": 0.57, "0 to 1.5 eV": 0.39}, "shares_at_the_fermi_level_percent": {"Ti 3d": 25, "La 5d": 23, "Pt 5d": 18, "Si 3p": 18, "La 4f": 3, "the rest": 12}, "states_at_the_fermi_level_per_eV_per_atom_of_its_element": {"La 5d": 0.61, "La 4f": 0.086, "Ti 3d": 1.33, "Pt 5d": 0.24, "Si 3p": 0.31}}, "structure": {"cell": {"a": 4.319, "c": 10.025}, "sites": [["La", "2g", 0, 0.5, 0.2517], ["Ti", "1a", 0, 0, 0], ["Pt", "1c", 0.5, 0.5, 0.5], ["Pt", "1d", 0, 0, 0.5], ["Pt", "2g", 0, 0.5, 0.8665], ["Si", "1b", 0.5, 0.5, 0], ["Si", "2g", 0, 0.5, 0.6254]], "relaxed_in": "r²SCAN", "starting_structure": "a calculated one from the Alexandria database"}, "ground_state": {"method": "r²SCAN", "program": "our DFT code", "energy_above_hull_meV_per_atom": 28, "magnetic_order": "none"}, "notes_on_the_results": {"notes": ["Within 1.5 eV of the Fermi level the density of states, per eV and atom and averaged over about 0.1 eV, is highest (0.90) at the upper end of that range. Within 1.5 eV of the Fermi level it is lowest (0.16) at +0.95 eV."]}, "run_times": {"this_property": ["Our DFT code, r²SCAN single point with density of states (10 atoms, 256 k-points, 1,575-point k-mesh for the density of states): 27 s on 16 vCPUs (AMD EPYC)."]}}